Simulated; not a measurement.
{"formula": "Zr4MnBi2", "space_group": "I4/mcm", "property": "orbital make-up of the electronic states", "method": {"name": "r²SCAN, with Löwdin's projections of the states", "program": "our DFT code", "known_error": "In our tests on 61 crystals, our DFT code and VASP agreed within 0.05 eV on a centre and 1 point on a share nine times in ten, but another choice of orbitals often changes a share by 10 to 60% of itself, and typically moves a centre by 0.1 eV, or by 0.3 for an early metal's d and 0.7 for a metal's p."}, "notes": ["Our DFT code projects the states on free atoms' orbitals, made orthogonal by Löwdin's method, and our own script averages over energy, so counts and shares are approximate.", "A shell's centre is the mean energy of the middle 80% of its filled states, over all its element's atoms, and its marks are the means around their 10% and 90% points. Its count includes its share of the bonds, so a formally empty shell has one too.", "Energies are from the Fermi level, and states are counted down to −12 eV, or −17 for Zr 4d, Bi 6s and Bi 6p. A shell may have gaps between its marks, so its centre is a mean and needn't be a level. Weight in a distant band can pull a mark far out, and the centre too.", "Densities of states are of both spins, and are converged to about 5%, except beside narrow peaks and in dips. Those at the Fermi level are averaged over about 0.1 eV, so beside a steep edge they take in its tail.", "The rest of the states lies in shells that aren't named, such as most elements' outer s, or in no orbital, as between the atoms. Most metals' empty p shells aren't projected on, so their neighbours' counts and shares take in part of that weight.", "These states are calculated without spin–orbit coupling, which would split Bi 6p.", "The remaining notes are on the crystal's structure and ground state.", "r²SCAN can give a metal moments that are too large, or that the real one lacks, and can choose the wrong order."], "values": {"filled_shells": {"Zr 4d": {"electrons_per_atom": 3.1, "centre_eV": -1.72, "lower_mark_eV": -4.0, "upper_mark_eV": -0.4}, "Mn 3d": {"electrons_per_atom": 5.7, "centre_eV": -2.39, "lower_mark_eV": -3.4, "upper_mark_eV": -1.1}, "Bi 6s": {"electrons_per_atom": 1.7, "centre_eV": -11.07, "lower_mark_eV": -11.5, "upper_mark_eV": -8.6}, "Bi 6p": {"electrons_per_atom": 3.7, "centre_eV": -2.66, "lower_mark_eV": -4.3, "upper_mark_eV": -0.9}}, "states_at_the_fermi_level_per_eV_per_atom": 0.41, "mean_states_per_eV_per_atom_in_ranges_from_the_fermi_level": {"−1.5 to 0 eV": 0.97, "−0.3 to 0 eV": 0.56, "0 to 0.3 eV": 0.38, "0 to 1.5 eV": 0.84}, "shares_at_the_fermi_level_percent": {"Zr 4d": 81, "Mn 3d": 9, "Bi 6p": 5, "the rest": 5}, "states_at_the_fermi_level_per_eV_per_atom_of_its_element": {"Zr 4d": 0.58, "Mn 3d": 0.27, "Bi 6s": 0.005, "Bi 6p": 0.07}}, "structure": {"cell": {"a": 11.17, "c": 5.363}, "sites": [["Zr", "16k", 0.0816, 0.1988, 0], ["Mn", "4a", 0, 0, 0.25], ["Bi", "8h", 0.1419, 0.6419, 0]], "relaxed_in": "r²SCAN", "starting_structure": "a calculated one, made by putting other elements into a structure from the Materials Project or the Crystallography Open Database and relaxing it with the learned potential PET-OMat"}, "ground_state": {"method": "r²SCAN", "program": "our DFT code", "energy_above_hull_meV_per_atom": 0, "magnetic_order": "antiferromagnetic"}, "notes_on_the_results": {"notes": ["Within 1.5 eV of the Fermi level the density of states, per eV and atom and averaged over about 0.1 eV, is highest (1.40) at +1.10 eV. Within 1.5 eV of the Fermi level it is lowest (0.36) at +0.10 eV."]}, "run_times": {"this_property": ["Our DFT code, r²SCAN single point with density of states (28 atoms, 112 k-points, 432-point k-mesh for the density of states, spin-polarised): 2.7 min on 16 vCPUs (AMD EPYC)."]}}